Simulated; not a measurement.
{"formula": "La2Sc2Ge2N", "space_group": "I4/mmm", "property": "relaxed structure and formation energy", "method": {"name": "r²SCAN", "program": "dft", "known_error": "On alloys and other crystals with few anions or none in our tests, it missed measured formation enthalpies by 0.05 eV per atom and volumes by 1.5% on average. Its competing phases and elements may have used any of our builds. Put on one zero, their energies agreed within 0.13 meV per atom in nine of ten, but about one magnetic run in fifty ended in another state."}, "notes": ["A learned potential took the relaxation's first steps, and DFT finished it. No distortion of lower symmetry was looked for, except any that an order of spins or orbitals brings, so the crystal may be unstable against one.", "In our tests the cohesive energies of 22 transition metals missed by 0.4 eV per atom on average, and a compound carries its elements' errors in proportion.", "The states at the Fermi level are averaged over about 0.1 eV.", "Our list of phases has no other structure of this formula, so none was compared."], "structure": {"cell": {"a": 4.388, "c": 16.104}, "sites": [["La", "4e", 0, 0, 0.1681], ["Sc", "4c", 0, 0.5, 0], ["Ge", "4e", 0, 0, 0.3767], ["N", "2a", 0, 0, 0]], "relaxed_in": "r²SCAN", "before_relaxation": {"source": "a guess, made by putting other elements into another crystal's structure, and relaxing or resizing it with learned potentials", "space_group": "I4/mmm", "cell": {"a": 4.377, "c": 16.104}, "sites": [["La", "4e", 0, 0, 0.1688], ["Sc", "4c", 0, 0.5, 0], ["Ge", "4e", 0, 0, 0.3761], ["N", "2a", 0, 0, 0]]}}, "values": {"formation_energy_eV_per_atom": -1.334, "energy_above_hull_meV_per_atom": 0, "cohesive_energy_eV_per_atom": 5.4, "band_gap_eV": 0.0, "states_at_fermi_level_per_eV_per_atom": 0.28, "unenhanced_sommerfeld_coefficient_mJ_per_K2_per_mol_of_atoms": 0.66, "density_g_per_cm3": 5.65, "volume_Å3_per_atom": 22.14, "magnetic_order": "antiferromagnetic", "kind_of_order_is_decided_in_this_method": false, "net_moment_μB_per_formula_unit": 0.0, "dimensions_of_bonding": 3, "is_polar": false, "nearest_neighbours_Å": {"Sc–N": 2.19, "La–N": 2.71, "Sc–Ge": 2.96}, "neighbours": {"La": "1 N at 2.71 Å, 5 Ge (4 at 3.19 and 1 at 3.36 Å) and 4 Sc at 3.48 Å", "Sc": "2 N at 2.19 Å (180° apart), 4 Ge at 2.96 Å, 4 Sc at 3.10 Å and 4 La at 3.48 Å", "Ge": "4 Sc at 2.96 Å and 5 La (4 at 3.19 and 1 at 3.36 Å)", "N": "4 Sc at 2.19 Å and 2 La at 2.71 Å [NSc₄La₂ octahedron]"}, "shortest_distances_of_other_pairs_Å": {"Ge–Ge": 3.97}, "lowest_mixture_of_other_formulas": [{"formula": "La4Ge3", "space_group": "I-43d", "share_of_atoms": 0.429, "formation_energy_eV_per_atom": -0.974, "structure_is_by_analogy": true}, {"formula": "ScN", "space_group": "Fm-3m", "share_of_atoms": 0.286, "formation_energy_eV_per_atom": -2.18, "structure_is_from": "the Materials Project"}, {"formula": "Sc5Ge3", "space_group": "P6_3/mcm", "share_of_atoms": 0.163, "formation_energy_eV_per_atom": -0.919, "structure_is_from": "the Materials Project"}, {"formula": "LaScGe", "space_group": "I4/mmm", "share_of_atoms": 0.122, "formation_energy_eV_per_atom": -0.832, "structure_is_from": "the Materials Project"}], "energy_above_that_mixture_meV_per_atom": -42}, "notes_on_the_results": {"notes": ["The hull is built from a list of measured and predicted phases of these elements, in the same method. Most of those were relaxed by a learned potential and then loosely by DFT, which in a few left the potential's cell as it was. Unlike the crystal, the competing phases and elements weren't searched for opposed orders of spins that no one atom holds, which could lower some of them.", "The formation energy is relative to double hcp La, hcp Sc (ferromagnetic in r²SCAN, unlike the real metal; the moments lower that metal by about 40 meV per Sc atom), diamond Ge and N₂ molecules.", "The relaxed crystal is itself among the listed phases, one built by analogy with a form of La₂Sc₂Ge₂C.", "The magnetic order is undecided, since the lowest states are too close to rank with confidence. Each spin is spread over several atoms or lies between them. The spin density's absolute value adds up to 0.99 μB per formula unit, and the moments within atomic spheres, without their signs, to 0.23. The state that counts as parallel spins has a net moment of 0.93 μB per formula unit. DFT often gives a metal weak moments that the real one lacks, so this one's may not be real.", "It has no gap, as the valence and conduction bands overlap, by at least 0.68 eV."]}, "run_times": {"relaxation_and_ground_state": ["The learned potential PET-MAD, first guess at the structure, which DFT may not use (7 atoms): 11 s on 4 vCPUs (AMD EPYC).", "r²SCAN single point, 10 runs: from 4 s (7 atoms, 243 k-points, light settings) to 46 s (14 atoms, 128 k-points, spin-polarised, light settings) on 4 vCPUs, summing to 3.5 min.", "r²SCAN single point, 2 runs (14 atoms, 128 k-points, spin-polarised, light settings): 16 to 19 s each on 16 vCPUs (AMD EPYC).", "r²SCAN relaxation (7 atoms, 243 k-points, spin-polarised, 5 steps): 10 s on 16 vCPUs (AMD EPYC).", "r²SCAN relaxation (7 atoms, 243 k-points, 5 steps): 14 s on 4 vCPUs (Intel Xeon).", "r²SCAN single point, 12 runs (spin-polarised): from 15 s (7 atoms, 100 k-points, light settings) to 6.2 min (14 atoms, 864 k-points) on 4 vCPUs (Intel Xeon), summing to 21 min.", "r²SCAN single point with band energies, 3 runs (14 atoms, 288 k-points, spin-polarised): from 2.2 min (bands at 100 k-points) to 2.2 min (bands at 7 k-points) on 4 vCPUs (Intel Xeon), summing to 6.6 min.", "r²SCAN single point with band energies (14 atoms, 288 k-points, bands at 257 k-points, spin-polarised): 2.6 min on 16 vCPUs (Intel Xeon).", "Together these used 3.0 vCPU-hours."]}}